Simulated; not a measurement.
{"formula": "LiHoO2", "space_group": "P2_1/c", "property": "Seebeck coefficient against doping and temperature", "of": {"carriers": "electrons"}, "method": {"name": "Boltzmann equation at a constant relaxation time, on HSE06's bands without spin–orbit coupling, as our own script fitted them to its levels and r²SCAN's", "program": "Our DFT code and BoltzTraP2 26.3.1", "known_error": "In our only tests with gaps over 1 eV in r²SCAN, on three oxides and TiCoSb, whose gaps reach 2.2 eV, it fell short of all 14 measured coefficients, typically by a third. Those tests were with spin–orbit coupling."}, "notes": ["BoltzTraP2 interpolated the bands from 566 k-points that symmetry leaves distinct, and misses further points near the edges by about 2 meV.", "Each mass is that of one parabolic band with as many electrons and the same conductivity or Seebeck coefficient.", "The values without an axis are for grains of all orientations side by side. In so low a symmetry the axes are the conductivity's principal ones, which are found anew at each doping and temperature.", "While one sign of carrier conducts, the coefficient depends on how the relaxation time changes with energy, and not on its length. The second set of values has scattering in proportion to the density of states, which in doped crystals missed measurements by more, nearly always falling short, and sometimes had the wrong sign.", "The highest power factor is sought among the dopings of 10¹⁷ to 10²¹ per cm³ that give the coefficient the carriers' own sign, and leave the Fermi level within 0.5 eV of the gap.", "Doping only moves the Fermi level in the static crystal's bands, which is crude at 10²¹ per cm³. Phonon drag and polarons are left out, and whether the crystal can be so doped or so heated isn't calculated.", "The remaining notes are on the crystal's structure and ground state.", "A real form can lie above another if it is made at high pressure or temperature. DFT can also misrank two forms, as r²SCAN puts rutile above anatase, and hcp Co above bcc.", "Ho is calculated as trivalent, with its 4f electrons held in the core, so their moment and levels are left out. Its PAW file is pslibrary's, regenerated with an added f projector that was set by agreement with VASP.", "The gap in r²SCAN is usually too narrow, but the 4f levels that are left out, above all Pr's and Tb's, can really lie inside a wide gap, and make the real one narrower still."], "caution": "Some of these results are doubtful; see the notes after them.", "structure": {"cell": {"a": 6.144, "b": 6.086, "c": 6.236, "beta": 119.42}, "sites": [["Li", "4e", 0.2062, 0.157, 0.432], ["Ho", "4e", 0.2676, 0.6311, 0.5231], ["O", "4e", 0.0474, 0.6079, 0.7364], ["O", "4e", 0.4869, 0.1742, 0.1509]], "relaxed_in": "r²SCAN", "starting_structure": "a calculated one from the Materials Project"}, "values": {"net_doping_per_cm3": [1e+18, 1e+19, 1e+20, 1e+21], "seebeck_coefficient_microvolt_per_K": {"300 K": [-394, -204, -64, null], "600 K": [-484, -289, -118, null], "900 K": [-538, -341, -159, null]}, "seebeck_coefficient_with_scattering_by_density_of_states_microvolt_per_K": {"300 K": [-344, -161, -40, null], "600 K": [-434, -241, -80, null], "900 K": [-486, -291, -114, null]}, "seebeck_coefficient_by_axis_microvolt_per_K": {"best conducting": {"300 K": [-394, -204, -64, null], "600 K": [-484, -289, -118, null], "900 K": [-538, -341, -159, null]}, "second": {"300 K": [-394, -204, -64, null], "600 K": [-484, -289, -117, null], "900 K": [-538, -341, -158, null]}, "third": {"300 K": [-394, -204, -64, null], "600 K": [-484, -289, -118, null], "900 K": [-538, -341, -159, null]}}, "conductivity_over_relaxation_time_1e18_per_ohm_m_s": {"300 K": [0.061, 0.6, 5.7, null], "600 K": [0.059, 0.59, 5.6, null], "900 K": [0.057, 0.57, 5.5, null]}, "conductivity_over_relaxation_time_by_axis_1e18_per_ohm_m_s": {"best conducting": {"300 K": [0.075, 0.74, 7.1, null], "600 K": [0.072, 0.72, 6.9, null], "900 K": [0.07, 0.7, 6.8, null]}, "second": {"300 K": [0.055, 0.54, 5.2, null], "600 K": [0.053, 0.53, 5.1, null], "900 K": [0.051, 0.51, 4.9, null]}, "third": {"300 K": [0.053, 0.52, 5.0, null], "600 K": [0.051, 0.51, 4.9, null], "900 K": [0.049, 0.49, 4.7, null]}}, "fermi_level_above_the_conduction_band_bottom_eV": {"300 K": [-0.05, 0.02, 0.16, null], "600 K": [-0.16, -0.04, 0.15, null], "900 K": [-0.29, -0.11, 0.12, null]}, "conductivity_mass_in_electron_masses": {"300 K": [0.46, 0.47, 0.49, null], "600 K": [0.48, 0.48, 0.5, null], "900 K": [0.5, 0.5, 0.51, null]}, "seebeck_mass_in_electron_masses": {"300 K": [0.46, 0.46, 0.47, null], "600 K": [0.47, 0.47, 0.47, null], "900 K": [0.47, 0.47, 0.48, null]}, "highest_power_factor_over_relaxation_time_1e10_W_per_m_K2_s": {"300 K": 2.8, "600 K": 7.8, "900 K": 14}, "doping_at_that_power_factor_per_cm3": {"300 K": 3e+19, "600 K": 8e+19, "900 K": 1e+20}, "seebeck_coefficient_at_that_power_factor_microvolt_per_K": {"300 K": -130, "600 K": -134, "900 K": -138}, "gap_of_these_bands_eV": 5.7}, "ground_state": {"method": "r²SCAN", "program": "our DFT code", "energy_above_hull_meV_per_atom": 13, "magnetic_order_without_4f_moments": "none"}, "notes_on_the_results": {"notes": ["The bands are r²SCAN's, corrected by a fit to HSE06's own levels at 58 k-points. Near the edges the fit misses a point that is left out of it by about 2 meV, on average.", "The bands have a gap of 5.70 eV, against a gap of 4.74 eV in r²SCAN. The 4f electrons of Ho are held in the core. That leaves out their moments, which would scatter the carriers, and their levels, which may lie in the gap and trap them.", "Within 0.3 eV of their bottom, the conduction bands have minima at Γ (one valley).", "These bands leave out spin–orbit coupling, which our DFT code can't give with the PAW files that we made to hold 4f in the core. It would change the coefficient wherever it splits or moves a band's edge. In VASP's r²SCAN, the bands have a gap of 4.73 eV with it, and a gap of 4.76 eV without.", "A null Seebeck coefficient at one doping is where the Fermi level would lie over 0.5 eV beyond the gap, which wasn't calculated.", "The remaining notes are on the crystal's structure and ground state.", "The crystal lies 13 meV per atom above another structure of this formula, one built by analogy with a form of LiDyO₂, in space group Pnma."]}, "run_times": {"this_property": ["Our DFT code, r²SCAN single point with band energies, 5 runs (16 atoms, 48 k-points): from 4 s (bands at 64 k-points) to 6 s (bands at 128 k-points) on 16 vCPUs (AMD EPYC), summing to 28 s.", "Our DFT code, r²SCAN single point with band energies, 3 runs (16 atoms, 48 k-points): from 8 s to 12 s (both of those: bands at 5 k-points) on 4 vCPUs (Intel Xeon), summing to 29 s.", "Gaussian-process model of a hybrid's correction to the bands, 3 runs: 5 to 7 s each on 4 vCPUs (Intel Xeon), summing to 18 s.", "Our DFT code, HSE06 single point with band energies, 2 runs (16 atoms, 3×3×3 k-mesh, light settings): 98 s (bands at 20 k-points) and 4.7 min (bands at 28 k-points) on 16 vCPUs.", "BoltzTraP2, band interpolation and Boltzmann transport (16 atoms, 11 bands, 566 irreducible k-points): 6 s on 4 vCPUs (Intel Xeon).", "BoltzTraP2, band interpolation and search for valleys (16 atoms, 11 bands, 566 irreducible k-points): 3 s on 4 vCPUs (Intel Xeon).", "Together these used 1.9 vCPU-hours."]}}